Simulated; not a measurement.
{"property": "hyperfine couplings of a paramagnetic defect, as ESR and ENDOR would see them", "host": "monoclinic HfO₂", "formula": "HfO2", "defect": "F on a site of O next to In on a site of Hf", "symbol": "F_O–In_Hf", "charge": 1, "spin_S": "1/2", "lies_on": "site 2 of O's 2 kinds (3 Hf at a mean 2.08 Å in the crystal)", "method": "Every coupling is calculated by DFT, and not measured, in the plane-wave PAW program VASP 6.6.1 (a patched build), with the tensors as in Szász, Hornos, Marsman and Gali (Phys. Rev. B 88, 075202). Each is under its method's name: the screened hybrid HSE06; DD-PBE0, an unscreened hybrid with a share of 1/ε∞ = 0.22 of exact exchange (with ε∞ from r²SCAN in our DFT code); the meta-GGA r²SCAN; or the GGA PBEsol. With less exact exchange a trapped carrier tends to spread further. The cell has 144 sites, on r²SCAN's lattice from our DFT code, with the Γ point alone, a cutoff of 400 eV and the PAW files F, Hf_sv, In_d and O. The starting structure and the spin came from an earlier search over sites, shapes and spins, in r²SCAN and HSE06 in our DFT code. HSE06 relaxed it at that spin, aiming at forces under 0.05 eV/Å. Each method was then made self-consistent at that one structure and spin, from HSE06's orbitals. The contact term includes VASP's perturbative term for the core's polarisation at F and O, which VASP finds with a GGA's potential in every method. It leaves out the frozen core's polarisation at Hf and In. No quadrupole coupling is given for Hf, as the field gradient there depends too much on the PAW file or on spin–orbit coupling. The calculation is scalar-relativistic, with no spin–orbit coupling, and so has no g shift and no orbital term. It has no vibrations either. Nuclear spins, moments and abundances are from EasySpin's table, after Stone (IAEA INDC(NDS)-0658 and 0650).", "lab_check": "For nuclei other than transition-metal guests' own, the method passed its check against 73 measured couplings of 45 centres: HSE06's median error in a coupling's size was 7%, with 65 within 30%. DD-PBE0's was 7%, r²SCAN's 10% and PBEsol's 19%. HSE06's median error in 16 measured quadrupole couplings' sizes was 8%, and 58 of 71 centres had the point group of their source's model. Signs weren't checked, and many of the measured values were read from abstracts or from others' tables. Another 8 measured centres have no finished calculation.", "known_error": "In tests in HSE06 on a few centres, the largest coupling of the atom with the most spin changed by up to 7% in a cell twice as large (5 centres, in SiC, AlN, Si₃N₄ and HfO₂), by up to 3% with a higher cutoff and finer grids (9 centres), and by under 1% when relaxed further (10). In the first two of those tests, weaker couplings changed by up to 11% and 6%. All of those were at the Γ point. For five more centres in smaller cells of InGaZnO₄, In₂O₃ and ZnO, three of them at a mean-value point, the higher cutoff and finer grids changed none by over 4%. In narrower gaps the spin reaches further, and the errors are larger: for Se⁺ in Si, in PBEsol, 512 sites on a mesh changed the nearest Si's coupling by about 20%, and a weaker one by over a factor of two. Each PAW file was tested on a few small radicals or free ions, against all-electron X2C in PySCF in the same functional, with the coupling's operator by our own code. Each isotope below has VASP's error in a for the worst test with s-like spin, and for the worst with pure p or d spin, whose a comes from polarisation alone, where there was such a test. Those errors are percentages of the all-electron HSE06 value, and a positive one lies on the side away from zero. With p or d spin, much of r²SCAN's and PBEsol's difference from HSE06 in a is this error in the core's treatment, so b and the atoms' spins compare the functionals more fairly. The field gradients weren't tested in that way. Quadrupole couplings of B, Zn, Ga, Ge and In may be somewhat off. Searching 61 defects again, with three times the random moves, found a lower state at 7 of their 183 stable charges (4%).", "definitions": "Couplings are for H = S·A·I, with the state's whole spin S, and include the sign of the isotope's magnetic moment. The isotropic part a is the contact term. The axial part b is half of the dipolar principal value of largest size, so an axial tensor has a + 2b along its axis and a − b across it. At g = 2, 28.0 MHz splits a line by 1 mT. Vzz is the electric field gradient's principal value of largest size, and η is |Vxx − Vyy|/|Vzz|. In the methods other than HSE06, b and Vzz are from the principal values whose axes lie nearest to HSE06's. An atom's spin is the net spin, in electrons, of all the space that is nearer to it than to any other atom, so a vacancy's is shared among its neighbours. The parts by angular momentum are those within its PAW sphere, which misses much of a diffuse orbital and can take in some of a neighbour's. Places are in Å from the defect's middle. They and the axes are in the Cartesian frame of the primitive cell below. A small v is a vacancy.", "structure_in_HSE06": {"in_words": "One F lies on a 3-fold site of O, with 2 Hf at 2.13 to 2.15 Å, 1 In at 2.38 Å and 4 O at 2.55 to 2.71 Å. One In lies on a 7-fold site of Hf, with 6 O at 2.09 to 2.31 Å and 1 F at 2.38 Å. Those two atoms are 2.38 Å apart.", "atoms_as_element_x_y_z_spin": ["F 0.45 -0.43 1.01 0.00", "In -0.45 0.43 -1.01 0.00", "O 1.41 1.32 -0.66 0.03", "O -1.10 1.82 -2.45 0.00", "Hf 2.20 0.77 1.21 0.00", "Hf -0.90 -1.96 1.69 0.00", "O -1.51 1.88 0.25 0.00", "O -1.87 -0.85 0.06 0.00", "O 0.83 -1.25 -1.64 0.84", "O -1.51 -0.79 -2.66 0.00", "O -0.08 -1.20 3.50 0.00", "O 0.88 -2.95 1.91 0.00", "O 0.90 2.17 1.91 0.00", "O 2.74 -0.73 2.60 0.00", "O 3.18 -0.85 0.00 0.00"]}, "spin_on_all_atoms_by_element": {"HSE06": {"F": 0.0, "Hf": -0.03, "In": 0.0, "O": 1.03}, "DD-PBE0": {"F": 0.0, "Hf": -0.03, "In": 0.0, "O": 1.03}, "r²SCAN": {"F": 0.0, "Hf": -0.04, "In": 0.0, "O": 1.04}, "PBEsol": {"F": 0.0, "Hf": -0.04, "In": 0.0, "O": 1.04}}, "isotopes": {"¹¹⁵In": {"I": "9/2", "γ/2π_MHz/T": 9.386, "Q_barn": 0.77, "natural_abundance_percent": 95.71, "tests_on_radicals": {"with s-like spin": {"all_electron_a_in_HSE06_MHz": 3007, "VASP's_error_percent": {"HSE06": -3, "r²SCAN": 0, "PBEsol": 1}}, "with pure p spin": {"all_electron_a_in_HSE06_MHz": -489, "VASP's_error_percent": {"HSE06": -3, "r²SCAN": 2, "PBEsol": -2}}, "VASP's_error_in_b_in_HSE06_percent": 0}}, "¹⁹F": {"I": "1/2", "γ/2π_MHz/T": 40.078, "natural_abundance_percent": 100.0, "tests_on_radicals": {"with s-like spin": {"all_electron_a_in_HSE06_MHz": 999, "VASP's_error_percent": {"HSE06": -1, "r²SCAN": 7, "PBEsol": 0}}, "with pure p spin": {"all_electron_a_in_HSE06_MHz": 153, "VASP's_error_percent": {"HSE06": 32, "r²SCAN": 205, "PBEsol": 59}}, "VASP's_error_in_b_in_HSE06_percent": 1}}, "¹⁷O": {"I": "5/2", "γ/2π_MHz/T": -5.774, "Q_barn": -0.0256, "natural_abundance_percent": 0.038, "tests_on_radicals": {"with s-like spin": {"all_electron_a_in_HSE06_MHz": -275, "VASP's_error_percent": {"HSE06": 3, "r²SCAN": 15, "PBEsol": 6}}, "with pure p spin": {"all_electron_a_in_HSE06_MHz": -58.8, "VASP's_error_percent": {"HSE06": 5, "r²SCAN": 69, "PBEsol": 19}}, "VASP's_error_in_b_in_HSE06_percent": 2}}, "¹⁷⁷Hf": {"I": "7/2", "γ/2π_MHz/T": 1.728, "Q_barn": 3.37, "natural_abundance_percent": 18.6, "tests_on_radicals": {"with pure d spin": "none", "with s-like spin": {"all_electron_a_in_HSE06_MHz": 511, "VASP's_error_percent": {"HSE06": 10, "r²SCAN": 10, "PBEsol": 12}}, "VASP's_error_in_b_in_HSE06_percent": -7}}}, "about_the_shells": "No symmetry was imposed on the runs. The approximate point group has those of the crystal's operations that keep the nearby atoms within 0.07 Å (0.2 Å in a flexible network, if its bonds match), and the main spins and their couplings within 15%, in HSE06 or on a mesh if one was run. Spins and tensors are averaged over it, since the supercell and its k-point often have less symmetry than the defect. Where they split like nuclei by more than that, the group found is too low. A shell is the nuclei of one element that lie about as far from the defect's middle and whose principal values match within about 5% of the largest, by symmetry or by chance. Its values are their mean, and its place, neighbours and axis are those of one of them. Only the defect's own atoms, those with the most spin and the most strongly coupled are given, and none that lies nearly as close to the defect's image in the next cell. The values are for one frozen structure, whose spin can be gathered on fewer atoms than ESR finds. A real centre that hops or tunnels between like distortions shows their average, and one on another of the host's sites may differ.", "approximate_point_group": "C1", "shells": [{"nucleus": "¹¹⁵In", "count": 1, "role": "the defect's own", "place_Å": "-0.45 0.43 -1.01", "from_the_nearest_atom_with_the_most_spin_Å": 2.2, "neighbours": "6 O at 2.09 to 2.31 Å and 1 F at 2.38 Å", "spin_on_each_atom": {"HSE06": -0.004, "DD-PBE0": -0.004, "r²SCAN": -0.004, "PBEsol": -0.003}, "spin_in_its_sphere_in_HSE06": {"s": -0.003, "p": -0.005, "d": 0.001}, "isotropic_a_MHz": {"HSE06": -82.3, "DD-PBE0": -81.9, "r²SCAN": -89.1, "PBEsol": -77.9}, "axial_b_MHz": {"HSE06": -1.58, "DD-PBE0": -1.51, "r²SCAN": -1.52, "PBEsol": -0.87}, "principal_values_in_HSE06_MHz": [-85.4, -82.1, -79.3], "quadrupole_coupling_eQVzz/h_MHz": {"HSE06": 115, "DD-PBE0": 115, "r²SCAN": 112, "PBEsol": 117}, "η_in_HSE06": 0.82}, {"nucleus": "¹⁹F", "count": 1, "role": "the defect's own", "place_Å": "0.45 -0.43 1.01", "from_the_nearest_atom_with_the_most_spin_Å": 2.8, "neighbours": "2 Hf at 2.13 to 2.15 Å and 1 In at 2.38 Å", "spin_on_each_atom": {"HSE06": 0.0, "DD-PBE0": 0.0, "r²SCAN": 0.0, "PBEsol": 0.001}, "spin_in_its_sphere_in_HSE06": {"p": 0.001}, "isotropic_a_MHz": {"HSE06": -2.36, "DD-PBE0": -2.33, "r²SCAN": -2.97, "PBEsol": -3.4}, "core's_part_of_a_in_HSE06_MHz": -0.77, "axial_b_MHz": {"HSE06": 4.07, "DD-PBE0": 4.14, "r²SCAN": 4.51, "PBEsol": 5.37}, "principal_values_in_HSE06_MHz": [-6.73, -6.14, 5.79], "axis_of_b_in_HSE06": "-0.28 0.54 0.79"}, {"nucleus": "¹⁷O", "count": 1, "role": "the one with the most spin in HSE06", "place_Å": "0.83 -1.25 -1.64", "neighbours": "2 Hf at 2.14 to 2.26 Å and 1 In at 2.20 Å", "spin_on_each_atom": {"HSE06": 0.837, "DD-PBE0": 0.817, "r²SCAN": 0.695, "PBEsol": 0.491}, "spin_in_its_sphere_in_HSE06": {"s": 0.012, "p": 0.667}, "isotropic_a_MHz": {"HSE06": -47.2, "DD-PBE0": -44.5, "r²SCAN": -83.1, "PBEsol": -18.8}, "core's_part_of_a_in_HSE06_MHz": 105, "axial_b_MHz": {"HSE06": -124, "DD-PBE0": -121, "r²SCAN": -104, "PBEsol": -71.3}, "principal_values_in_HSE06_MHz": [-295, 77.1, 75.9], "axis_of_b_in_HSE06": "0.48 0.75 -0.45", "quadrupole_coupling_eQVzz/h_MHz": {"HSE06": -14.1, "DD-PBE0": -13.7, "r²SCAN": -11.3, "PBEsol": -6.79}, "η_in_HSE06": 0.17}, {"nucleus": "¹⁷O", "count": 1, "place_Å": "1.30 -3.72 -0.69", "from_the_nearest_atom_with_the_most_spin_Å": 2.69, "neighbours": "3 Hf at 2.04 to 2.16 Å", "spin_on_each_atom": {"HSE06": 0.077, "DD-PBE0": 0.085, "r²SCAN": 0.108, "PBEsol": 0.113}, "spin_in_its_sphere_in_HSE06": {"s": 0.002, "p": 0.07}, "isotropic_a_MHz": {"HSE06": -12.6, "DD-PBE0": -12.0, "r²SCAN": -17.7, "PBEsol": -7.03}, "core's_part_of_a_in_HSE06_MHz": 11.4, "axial_b_MHz": {"HSE06": -13.4, "DD-PBE0": -14.5, "r²SCAN": -17.9, "PBEsol": -17.5}, "principal_values_in_HSE06_MHz": [-39.5, 1.07, 0.6], "axis_of_b_in_HSE06": "-0.42 0.91 -0.01", "quadrupole_coupling_eQVzz/h_MHz": {"HSE06": -1.55, "DD-PBE0": -1.64, "r²SCAN": -1.9, "PBEsol": -1.74}, "η_in_HSE06": 0.55}, {"nucleus": "¹⁷O", "count": 1, "place_Å": "1.20 -0.37 -4.24", "from_the_nearest_atom_with_the_most_spin_Å": 2.77, "neighbours": "3 Hf at 2.04 to 2.19 Å", "spin_on_each_atom": {"HSE06": 0.045, "DD-PBE0": 0.048, "r²SCAN": 0.065, "PBEsol": 0.072}, "spin_in_its_sphere_in_HSE06": {"s": 0.001, "p": 0.041}, "isotropic_a_MHz": {"HSE06": -8.3, "DD-PBE0": -7.92, "r²SCAN": -11.2, "PBEsol": -5.3}, "core's_part_of_a_in_HSE06_MHz": 6.7, "axial_b_MHz": {"HSE06": -8.05, "DD-PBE0": -8.56, "r²SCAN": -10.9, "PBEsol": -11.2}, "principal_values_in_HSE06_MHz": [-24.4, -0.45, -0.04], "axis_of_b_in_HSE06": "-0.21 0.08 0.98", "quadrupole_coupling_eQVzz/h_MHz": {"HSE06": -1.46, "DD-PBE0": -1.49, "r²SCAN": -1.58, "PBEsol": -1.38}, "η_in_HSE06": 0.95}, {"nucleus": "¹⁷⁷Hf", "count": 1, "place_Å": "2.64 -2.36 -1.41", "from_the_nearest_atom_with_the_most_spin_Å": 2.14, "neighbours": "7 O at 2.04 to 2.20 Å", "spin_on_each_atom": {"HSE06": -0.015, "DD-PBE0": -0.015, "r²SCAN": -0.016, "PBEsol": -0.011}, "spin_in_its_sphere_in_HSE06": {"s": -0.001, "p": -0.001, "d": -0.016}, "isotropic_a_MHz": {"HSE06": -18.6, "DD-PBE0": -18.2, "r²SCAN": -17.9, "PBEsol": -13.0}, "axial_b_MHz": {"HSE06": -0.75, "DD-PBE0": -0.72, "r²SCAN": -0.64, "PBEsol": -0.37}, "principal_values_in_HSE06_MHz": [-20.1, -18.5, -17.1]}, {"nucleus": "¹⁷O", "count": 1, "place_Å": "1.41 1.32 -0.66", "from_the_nearest_atom_with_the_most_spin_Å": 2.81, "neighbours": "2 Hf at 2.04 to 2.10 Å and 1 In at 2.09 Å", "spin_on_each_atom": {"HSE06": 0.026, "DD-PBE0": 0.029, "r²SCAN": 0.047, "PBEsol": 0.057}, "spin_in_its_sphere_in_HSE06": {"s": 0.001, "p": 0.024}, "isotropic_a_MHz": {"HSE06": -4.45, "DD-PBE0": -4.32, "r²SCAN": -7.54, "PBEsol": -3.81}, "core's_part_of_a_in_HSE06_MHz": 3.9, "axial_b_MHz": {"HSE06": -5.0, "DD-PBE0": -5.43, "r²SCAN": -8.17, "PBEsol": -9.05}, "principal_values_in_HSE06_MHz": [-14.5, 0.68, 0.42], "axis_of_b_in_HSE06": "0.12 0.80 0.59", "quadrupole_coupling_eQVzz/h_MHz": {"HSE06": -2.5, "DD-PBE0": -2.48, "r²SCAN": -2.15, "PBEsol": -1.96}, "η_in_HSE06": 0.45}, {"nucleus": "¹⁷⁷Hf", "count": 1, "place_Å": "0.01 -1.92 -3.64", "from_the_nearest_atom_with_the_most_spin_Å": 2.26, "neighbours": "7 O at 2.04 to 2.26 Å", "spin_on_each_atom": {"HSE06": -0.011, "DD-PBE0": -0.011, "r²SCAN": -0.011, "PBEsol": -0.009}, "spin_in_its_sphere_in_HSE06": {"p": -0.001, "d": -0.01}, "isotropic_a_MHz": {"HSE06": -13.1, "DD-PBE0": -12.8, "r²SCAN": -12.9, "PBEsol": -10.4}, "axial_b_MHz": {"HSE06": -0.63, "DD-PBE0": -0.6, "r²SCAN": -0.54, "PBEsol": -0.33}, "principal_values_in_HSE06_MHz": [-14.3, -12.9, -12.1], "axis_of_b_in_HSE06": "0.34 0.47 0.82"}], "agreement_between_methods": {"about": "Each is against HSE06. The overlap is 1 − Σ|s − s′|/Σ(|s| + |s′|) over all atoms, and is 1 where their spins are the same. The counts and the mean are over the shells above that have a principal value of 5 MHz or more in HSE06, and the mean is of the changes' sizes, in the principal value whose axis lies nearest to that of HSE06's largest. DD-PBE0 has nearly HSE06's share of exact exchange in this host, so their agreement is little test.", "DD-PBE0": {"overlap_of_the_atoms'_spins": 0.98, "shells_with_the_same_sign_of_a": "8 of 8", "same_strongest_shell": true, "mean_change_in_the_largest_principal_value_percent": 2}, "r²SCAN": {"overlap_of_the_atoms'_spins": 0.86, "shells_with_the_same_sign_of_a": "8 of 8", "same_strongest_shell": true, "mean_change_in_the_largest_principal_value_percent": 21}, "PBEsol": {"overlap_of_the_atoms'_spins": 0.66, "shells_with_the_same_sign_of_a": "8 of 8", "same_strongest_shell": true, "mean_change_in_the_largest_principal_value_percent": 27}}, "host_crystal": {"space_group": "P2_1/c", "primitive_cell_Å": ["5.1136 0.0000 -0.0068", "0.0000 5.1816 0.0000", "-0.8647 0.0000 5.2237"], "supercell_matrix": [[-1, 2, -1], [1, 2, 1], [2, -1, -1]], "nearest_image_Å": 12.4}, "run_times": ["a rough start in PBEsol or PBEsol+U, an HSE06 relaxation, and the couplings in HSE06 and then in the three other methods, in VASP (144 atoms): 8,077 s on 16 vCPUs (AMD EPYC)."]}